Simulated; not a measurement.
{"formula": "InGaTe", "space_group": "P3m1", "property": "electric field gradients and quadrupole couplings", "method": {"name": "r²SCAN+rVV10", "program": "dft", "known_error": "In our tests on 74 crystals, 83 quadrupole couplings of various elements lay typically 10% from the measured ones, and within 25% four times in five, though small ones can be far off."}, "notes": ["The gradients are for atoms at rest. Vzz is the tensor's principal value of largest size. A coupling is the size of eQVzz/h, for the isotope's tabulated quadrupole moment Q (Stone, IAEA, INDC(NDS)-0833, 2021).", "Spin–orbit coupling is left out, which can move the gradients at and beside In and Te. In our tests it moved some heavy elements' by next to nothing, and Bi's in Bi₂Se₃ by over half."], "caution": "Some of these results are doubtful; see the notes after them.", "values": {"sites": {"In": {"Vzz_1e21_V_per_m2": -1.52, "asymmetry": 0.0, "isotope": "115In", "quadrupole_coupling_size_MHz": 28.4, "highest_NQR_line_MHz": 4.74}, "Ga": {"Vzz_1e21_V_per_m2": -1.09, "asymmetry": 0.0, "Vzz_axis": "along c", "isotope": "69Ga", "quadrupole_coupling_size_MHz": 4.52, "highest_NQR_line_MHz": 2.26}, "Te": {"Vzz_1e21_V_per_m2": 4.68, "asymmetry": 0.0}}}, "structure": {"cell": {"a": 4.194, "c": 5.274}, "sites": [["In", "1a", 0, 0, 0], ["Ga", "1b", "1/3", "2/3", 0.3225], ["Te", "1c", "2/3", "1/3", 0.625]], "relaxed_in": "r²SCAN+rVV10", "starting_structure": "a calculated one from the Alexandria database"}, "ground_state": {"method": "r²SCAN+rVV10", "program": "dft", "energy_above_hull_meV_per_atom": 109, "magnetic_order": "none"}, "notes_on_the_results": {"notes": ["By Löwdin's projections, Ga's p orbital along the axis of Vzz holds 0.62 electrons, and the two across it 0.59 each on average. These counts move charge from anions to cations, so they compare only between sites with like neighbours, and to about 0.03 electron. In our tests an imbalance of under 0.2 electron followed the gradient poorly.", "At In and Te, a coarser mesh of k-points may change the gradient by up to a quarter, or by 0.04 × 10²¹ V/m² where it is small."]}, "run_times": {"this_property": ["r²SCAN+rVV10 single point with electric field gradients, 2 runs (3 atoms): 13 s (6,174 k-points) and 21 s (13,122 k-points) on 16 vCPUs (AMD EPYC).", "r²SCAN+rVV10 single point (3 atoms, 3,159 k-points): 27 s on 4 vCPUs (AMD EPYC).", "Together these used 11 vCPU-minutes."]}}